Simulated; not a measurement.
{"property": "adsorption energy", "adsorbate": "thiophene", "adsorbate_name": "thiophene", "adsorbate_formula": "C4H4S", "surface": "bare α-MoO₃(010)", "series": ["Adsorption of aromatic rings on bare α-MoO₃(010), changing the ring", "Adsorption of thiophene on bare oxides, changing the oxide"], "definition": "The energy of the slab with one adsorbate, less those of the relaxed clean slab and the free adsorbate, so that a negative one means binding. It has no zero-point, thermal or spin–orbit term.", "method": "Plane-wave PAW DFT, with a dipole correction and Gaussian smearing of 0.01 eV, extrapolated to none. r²SCAN+rVV10 relaxed the slabs at a cutoff of 570 eV with a shifted 2×2 mesh. rev-vdW-DF2, RPBE-D3 and HSE06-D3 are self-consistent single points on those structures, at 510 eV. D3 is the dftd3 library's, with zero damping for RPBE and Becke–Johnson damping for HSE06. The free adsorbate is in a box, at Γ, relaxed from a conformer that the learned potential OrbMol chose. The DFT code's cutoffs are the middle of a smooth edge, and its single points have its search for lower electronic states. The slab's runs have no spin, and that with the adsorbate was tested for a magnetic state. This state may have a partly filled band, so it and the clean slab also had single points with a shifted 4×4 mesh. Those move its energy in r²SCAN+rVV10 only by 0.00 eV, and the first mesh's values are kept.", "slab": "The slab was cut from the bulk crystal, with one double layer of octahedra, of which the lower Mo and two in three of their O are held. Its cell has 54 O and 18 Mo, and one adsorbate on one side, which is 0.77 per nm².", "search": "The learned potential PET-MAD with D3 and another learned potential proposed poses from 240 starts and 64 further moves. DFT took a few steps in 10 trials, and went on to relax 4. The search was for the whole molecule, and didn't look for its reactions, whose products may lie much lower. Starts were put in contact, so a barrier may lie between the gas and a structure here.", "known_errors": "Against 25 measured energies of small molecules on bare MgO, TiO₂ and ZnO, r²SCAN+rVV10 passed our check. It missed them by 0.12 eV on average (20% of their mean), always binding too strongly, and changes between like cases by 0.08 eV (23%). The other methods' errors in the energies were 9% in rev-vdW-DF2, 17% in RPBE-D3, 24% in HSE06-D3 and 19% in ωB97M-V. None of those adsorbates had S, so this case counts as unchecked. In 76 adsorptions of molecules on silicon and, less often, its oxide and nitride, mostly weak ones, the mean differences from our values corrected to CCSD(T) were 8% (0.05 eV) for r²SCAN+rVV10, 10% for rev-vdW-DF2, 12% for ωB97M-V, 15% for RPBE-D3 and 17% for HSE06-D3. In 70 random cases, two searches that were at least as thorough as this one differed by over 0.05 eV in five (by up to 1.2 eV, or about 50%), and in a sixth only one of them found a minimum with the molecule whole. So a lower structure is missed in a few per cent or more. In 25 cases, 1.3 to 2 times the area moved the energy by 0.02 eV on average (1%), and 0.19 at most. In 27 cases on nine crystalline faces, a slab half as thick again moved it by 0.01 eV on average (1%) and 0.08 at most, but on rutile TiO₂(110) the thickness moved it by up to 0.3 eV (12%).", "notes": ["The face's indices are those of the setting Pbnm. The slab is one sheet, which is too thin for a step that removes Mo."], "doubts": ["Some of these results are doubtful; see the notes after them."], "adsorption_energy_eV": {"r²SCAN+rVV10": -0.36, "rev-vdW-DF2": -0.3, "RPBE-D3": -0.32, "HSE06-D3": -0.39}, "agreement": "The 4 functionals agree on the sign. They span 0.09 eV, or 25% of r²SCAN+rVV10's value.", "in_r²SCAN+rVV10": {"geometry": {"about": "A bond here is a distance within 0.4 Å of the sum of two covalent radii, or 0.3 Å with H.", "binding": "No atom of it is within bonding distance of the surface, and it has no ordinary hydrogen bond.", "pair_that_comes_nearest_to_a_bond_ang": {"adsorbate S to surface O": 3.11}, "height_of_its_lowest_S_over_the_outermost_O_ang": 1.91, "largest_move_in_the_slab_but_for_H_ang": {"O": 0.08}, "shortest_distance_to_its_periodic_images_ang": 7.0}, "parts_of_the_energy_eV": {"straining_the_slab": 0.01, "straining_the_adsorbate": 0.0, "joining_the_two_in_those_shapes": -0.37}, "rVV10's_term_within_the_whole_eV": -0.23, "bader_charges_e": {"net_on_the_adsorbate's_atoms": 0.1}, "dipole_of_the_free_adsorbate_debye": 0.51, "shift_of_the_vacuum_level_on_adsorption_eV": -0.29, "structure": {"about": "In Å, from the slab's nearest atom, with z along the outward normal.", "cell_ang": [[11.036, 0.0, 0.0], [0.0, 11.71, 0.0], [0.0, 0.0, 27.0]], "adsorbate": ["C -0.59 4.18 3.10", "C 0.47 3.24 3.04", "C 0.10 2.08 2.42", "S -1.53 2.13 1.91", "C -1.74 3.72 2.52", "H -0.50 5.17 3.54", "H 1.46 3.42 3.43", "H 0.70 1.20 2.23", "H -2.69 4.21 2.43"], "nearest_atoms_of_the_slab": ["O 0.00 0.00 0.00", "O -3.73 3.96 0.01", "O 0.03 4.02 0.00", "O -3.70 0.05 0.00", "O 3.66 0.06 0.00", "O -0.01 1.96 -1.83", "Mo -0.01 0.21 -1.65", "O 3.67 3.96 0.00", "Mo -3.69 4.12 -1.65", "O -3.69 1.96 -1.87"]}}, "orbital_levels_from_the_vacuum_eV": {"about": "A thin slab's edges differ from a thick crystal's, and may be those of either face. An empty level within 1.2 eV of the vacuum is left out.", "r²SCAN+rVV10": {"clean_slab_over_the_whole_zone": {"highest_filled": -8.9, "lowest_empty": -6.58}, "free_adsorbate": {"highest_filled": -6.04}, "clean_slab_on_the_mesh": {"highest_filled": -9.01, "lowest_empty": -6.4}, "with_the_adsorbate_on_the_mesh": {"highest_filled": -6.23, "lowest_empty": -6.11, "shares_of_those_on_the_adsorbate": [0.96, 0.0]}}, "HSE06": {"clean_slab_over_the_whole_zone": {"highest_filled": -9.62, "lowest_empty": -6.35}, "free_adsorbate": {"highest_filled": -6.53}, "clean_slab_on_the_mesh": {"highest_filled": -9.74, "lowest_empty": -6.15}, "with_the_adsorbate_on_the_mesh": {"highest_filled": -6.63, "lowest_empty": -5.97, "shares_of_those_on_the_adsorbate": [0.97, 0.0]}}}, "notes_on_the_results": {"doubts": ["With the adsorbate the slab has little or no gap in r²SCAN+rVV10, so the energy may depend more than usual on the cell, the mesh and the functional."]}, "runs_below": "They are those on the slab with its adsorbate, and any that ran out of memory. The references' had like inputs, and are left out with their warnings. The first steps were stopped after six on purpose, which the DFT code can call a failure.", "run_times": ["relaxations with a learned potential, and not DFT (81 atoms): 31 s on one shared H100.", "search for poses with the learned potential PET-MAD-S 1.6.0 and D3 (81 atoms): 1,184 s on 16 vCPUs (AMD EPYC).", "r²SCAN+rVV10 first steps from several poses in the DFT code, 3 runs (81 atoms): 334 to 722 s each on 8 vCPUs (AMD EPYC).", "r²SCAN+rVV10 relaxation, 4 runs (81 atoms): 166 to 1,003 s each on 8 vCPUs (AMD EPYC, Intel Xeon).", "r²SCAN+rVV10 single point, 2 runs (81 atoms): 1,472 to 1,596 s each on 8 vCPUs (Intel Xeon).", "rev-vdW-DF2 and RPBE single points (81 atoms): 64 s on 8 vCPUs (AMD EPYC).", "run in the DFT code that needed more memory: 568 s on 8 vCPUs (AMD EPYC).", "HSE06 single point (81 atoms): 427 s on 16 vCPUs (AMD EPYC).", "r²SCAN+rVV10 single point (81 atoms): 190 s on 16 vCPUs (AMD EPYC)."]}